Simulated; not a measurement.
{"material": "amorphous SiO₂/largely crystalline HfO₂ with an oxide layer of 50% Mo and 50% Zr", "family": "dipole layers between amorphous silica and largely crystalline hafnia", "design": {"dopant": "Zr", "codopant": "Mo", "share": 50}, "added_cations_1e14_per_cm2": {"Mo": 3.63, "Zr": 3.63}, "method": "Learned potentials made this structure. NEP89 quenched the two films, and PET-MAD relaxed them, and then, with every mass set to 25 u, melted the middle of the stack at 5000 K, held it at 3200 K for 4.5 ps, cooled it to 1400 K in 9 ps and then to 100 K, and relaxed it. r²SCAN at 500 eV (PAW, Γ point, dipole correction) then relaxed it for up to 12 steps, towards 0.12 eV/Å. Atoms tagged 0 stayed where the potentials put them, and those tagged 2 moved as one body. The undoped stacks' and crystalline oxides' values were calculated beforehand in the DFT code, with the same PAW files. A threshold shift is the vacuum step of a blank, which is the same stack with a layer of HfO₂, less this stack's.", "check_against_measurements": "This method missed its check: for six elements, differences between mean shifts were 0.32 V off, where 0.25 was allowed and predicting no change gives 0.44. That supports a large change's direction, and not its size. The other quantities are unchecked. No measured shift was compared for Mo. No measured shift was compared for Zr.", "limits": "There is no silicon channel, gate metal or fixed charge, and the layer was put at the interface by hand. The potentials have no explicit long-range electrostatics. PET-MAD's energies favour large dipoles more than r²SCAN's do, so it probably exaggerates differences between layers. The slab's free faces can set its gap. The melt's height is fixed by an assumed volume for each oxide, which the added thickness mostly repeats.", "note": "This is one small glass. Its step scatters from glass to glass by 0.6 to 1.2 V, depending on the layer, so only the mean of many is a prediction. A state's shares are as the DFT code divides it among the atoms, and another division would give other shares.", "zero_of_the_shifts": "The blank only adds HfO₂ to HfO₂, which should shift nothing, yet its vacuum step lies 0.26 ± 0.05 V from that of the stack with no layer, for an unknown cause. So the zero of these shifts is unsure by about that much, and those from the blank were mostly more negative than the measured ones. This layer's mean shift is negative from the blank and positive from the stack with no layer, so the calculation doesn't show which way it moves a threshold.", "threshold_shift_of_all_cells_V": {"mean": -0.153, "standard_error": 0.071, "cells": 123, "mean_from_the_stack_with_no_layer": 0.115}, "r2SCAN": {"vacuum_step_hafnia_less_silica_eV": -1.662, "slab_gap_eV": 2.47, "highest_filled_state_shares": {"O": 0.94, "Si": 0.0, "Hf": 0.05, "Mo": 0.0, "Zr": 0.01}, "lowest_empty_state_shares": {"O": 0.38, "Si": 0.01, "Hf": 0.02, "Mo": 0.58, "Zr": 0.01}, "threshold_shift_V": 0.092, "largest_force_left_eV_per_angstrom": 0.107, "dopants": {"Mo": {"effective_coordination_number": 3.92, "oxygen_bond_angstrom": 1.783, "share_of_its_oxygens_on_Si": 0.12, "share_of_its_oxygens_on_Hf": 0.47}, "Zr": {"effective_coordination_number": 4.65, "oxygen_bond_angstrom": 2.033, "share_of_its_oxygens_on_Si": 0.33, "share_of_its_oxygens_on_Hf": 0.33}}, "Si_O_Si_bridges": 44, "oxygens_on_one_Si": 8, "O_O_bonds": 0}, "structure_from_the_learned_potentials": {"cell_angstrom": [10.5, 10.5, 30.0], "elements": "O Si Si O O Si Si O O Si O O O O O O Si Si O O O O O Si O O O O O Si O O Si Si Si O O O O O Si O Si O O Si O Si O O O O O O Si Si Si O Si O Si O O O O O Si Si Si O O O O O O O Hf O O Hf Hf O Hf O Hf O O Hf O O O Hf O O Hf O Hf O O Hf O O O O Hf O O O Hf Hf O O O Hf O Hf O Hf O O O Hf O Hf O Hf O O O Hf O O Hf O O Hf O Hf O O O Hf O O Mo O O O Zr Mo O Zr O O O O Zr Zr O O O O Mo O Mo O O O O O O O", "tags": "0111011010010010000011001111000001011000110100110100011000110100110110001221211212112121121222211112112222122112222121112112211212111221221121221111111111111111111111111111", "positions_angstrom": [[3.617, 1.126, 7.394], [9.899, 8.768, 13.106], [8.731, 1.076, 12.156], [7.229, 0.146, 9.613], [2.63, 7.328, 5.567], [6.462, 4.531, 13.687], [2.825, 1.519, 11.453], [6.095, 4.151, 5.804], [5.856, 8.515, 11.127], [1.507, 3.139, 6.19], [9.418, 0.23, 6.021], [2.019, 8.364, 10.014], [2.141, 4.634, 5.951], [0.182, 6.115, 6.013], [6.092, 2.841, 10.18], [10.441, 2.784, 5.858], [6.279, 2.517, 5.995], [1.749, 6.162, 6.343], [7.219, 9.412, 6.873], [8.988, 1.961, 7.944], [2.001, 0.142, 11.604], [9.352, 2.046, 13.331], [2.459, 2.173, 5.293], [8.832, 9.543, 6.974], [5.802, 3.408, 12.764], [3.372, 8.629, 12.286], [8.34, 8.29, 10.146], [4.03, 5.841, 20.381], [9.32, 8.074, 6.578], [2.61, 7.685, 8.663], [4.846, 8.746, 6.334], [6.202, 2.205, 7.594], [6.778, 5.261, 6.795], [6.942, 9.114, 10.062], [9.443, 6.507, 6.949], [9.299, 1.309, 10.6], [7.115, 1.288, 12.075], [1.699, 2.822, 7.785], [9.465, 6.393, 8.581], [7.808, 2.2, 5.543], [9.143, 5.838, 12.58], [4.723, 6.314, 11.476], [3.26, 8.761, 6.111], [9.199, 5.85, 10.973], [5.09, 1.649, 5.278], [9.194, 1.832, 6.319], [2.76, 1.726, 9.86], [2.054, 9.032, 11.504], [9.324, 9.931, 8.472], [6.812, 6.334, 9.942], [3.969, 6.852, 8.977], [2.619, 8.9, 7.588], [6.53, 4.688, 8.295], [0.721, 8.523, 12.255], [5.847, 2.222, 11.67], [3.077, 2.262, 8.421], [6.088, 8.315, 7.24], [6.265, 6.781, 6.75], [8.422, 6.672, 9.852], [2.058, 2.664, 12.28], [3.602, 1.123, 5.763], [4.436, 1.429, 11.791], [8.343, 5.433, 6.45], [1.749, 6.509, 7.951], [9.078, 7.384, 13.081], [9.87, 0.998, 16.497], [5.746, 3.326, 8.672], [8.732, 0.804, 9.156], [5.3, 7.034, 10.15], [5.972, 8.356, 8.873], [3.092, 10.142, 5.26], [4.138, 3.494, 8.521], [4.216, 2.617, 20.526], [0.206, 7.902, 22.716], [0.255, 9.653, 24.671], [6.485, 7.775, 19.028], [1.621, 9.651, 23.196], [7.692, 5.249, 12.988], [8.162, 7.348, 15.705], [6.87, 2.644, 23.214], [0.096, 8.127, 20.595], [5.458, 0.899, 22.726], [8.597, 2.143, 15.399], [3.616, 8.192, 19.655], [9.462, 4.395, 24.306], [7.121, 3.789, 15.044], [8.314, 9.649, 24.736], [0.169, 4.207, 20.529], [1.11, 4.996, 18.86], [7.981, 4.394, 22.928], [9.304, 2.35, 20.902], [6.87, 6.145, 23.214], [3.056, 9.649, 24.73], [8.316, 6.149, 24.736], [1.621, 2.65, 23.193], [6.398, 9.531, 20.969], [5.278, 7.73, 20.61], [0.192, 6.568, 16.541], [1.222, 8.063, 18.946], [6.873, 9.646, 23.21], [1.458, 9.719, 21.031], [1.42, 1.487, 14.839], [5.5, 2.645, 24.687], [5.454, 4.394, 22.728], [1.62, 6.151, 23.196], [2.736, 7.902, 22.912], [6.716, 9.656, 17.237], [7.984, 7.896, 22.923], [9.46, 7.897, 24.306], [5.192, 4.234, 20.688], [6.535, 6.094, 21.04], [5.456, 7.89, 22.727], [8.314, 2.644, 24.74], [9.462, 0.898, 24.305], [5.5, 6.143, 24.687], [2.49, 9.826, 18.945], [0.204, 4.4, 22.715], [5.487, 1.02, 20.557], [7.178, 0.922, 19.318], [2.143, 4.359, 14.898], [0.257, 2.65, 24.672], [0.214, 0.994, 20.605], [6.704, 2.757, 21.09], [4.203, 4.398, 24.308], [5.499, 9.647, 24.677], [2.509, 6.452, 19.163], [1.123, 6.23, 21.027], [2.738, 0.899, 22.91], [9.384, 9.891, 20.343], [4.203, 7.898, 24.308], [8.737, 4.77, 20.281], [1.03, 0.714, 18.84], [8.072, 2.816, 19.398], [2.734, 4.403, 22.912], [0.256, 6.149, 24.673], [7.776, 9.42, 19.106], [0.209, 0.904, 22.714], [4.204, 0.897, 24.307], [4.168, 0.215, 19.392], [1.38, 2.674, 21.086], [7.987, 0.897, 22.92], [7.699, 6.064, 19.178], [3.057, 2.65, 24.723], [3.057, 6.152, 24.728], [9.644, 7.969, 16.173], [7.649, 2.674, 17.212], [4.689, 0.455, 15.788], [7.351, 0.639, 14.881], [4.667, 7.481, 13.151], [6.42, 4.186, 16.877], [5.81, 8.691, 14.46], [3.591, 5.491, 15.551], [10.368, 4.953, 13.086], [9.261, 8.98, 17.59], [10.033, 3.547, 15.469], [5.326, 5.55, 14.204], [0.89, 3.369, 13.744], [10.467, 4.47, 17.23], [9.038, 10.028, 12.562], [10.24, 8.994, 14.72], [2.253, 10.209, 16.93], [9.96, 3.127, 18.679], [6.098, 10.049, 15.612], [1.626, 2.736, 17.178], [1.202, 1.168, 16.561], [6.392, 4.202, 18.922], [3.226, 6.085, 17.395], [4.816, 3.68, 16.488], [8.91, 7.509, 19.749], [8.584, 5.179, 17.588], [3.296, 7.074, 14.505], [6.2, 5.889, 16.92]]}, "structure_after_r2SCAN": {"cell_angstrom": [10.5, 10.5, 30.0], "elements": "O Si Si O O Si Si O O Si O O O O O O Si Si O O O O O Si O O O O O Si O O Si Si Si O O O O O Si O Si O O Si O Si O O O O O O Si Si Si O Si O Si O O O O O Si Si Si O O O O O O O Hf O O Hf Hf O Hf O Hf O O Hf O O O Hf O O Hf O Hf O O Hf O O O O Hf O O O Hf Hf O O O Hf O Hf O Hf O O O Hf O Hf O Hf O O O Hf O O Hf O O Hf O Hf O O O Hf O O Mo O O O Zr Mo O Zr O O O O Zr Zr O O O O Mo O Mo O O O O O O O", "tags": "0111011010010010000011001111000001011000110100110100011000110100110110001221211212112121121222211112112222122112222121112112211212111221221121221111111111111111111111111111", "positions_angstrom": [[3.617, 1.126, 7.394], [9.823, 8.656, 13.055], [8.688, 0.968, 12.118], [7.22, 0.116, 9.604], [2.63, 7.328, 5.567], [6.422, 4.411, 13.629], [2.818, 1.444, 11.42], [6.095, 4.151, 5.804], [5.828, 8.479, 11.119], [1.507, 3.139, 6.19], [9.418, 0.23, 6.021], [1.988, 8.342, 9.999], [2.141, 4.634, 5.951], [0.182, 6.115, 6.013], [6.093, 2.797, 10.162], [10.441, 2.784, 5.858], [6.279, 2.517, 5.995], [1.749, 6.162, 6.343], [7.219, 9.412, 6.873], [8.988, 1.961, 7.944], [1.985, 0.079, 11.6], [9.324, 1.906, 13.297], [2.459, 2.173, 5.293], [8.832, 9.543, 6.974], [5.724, 3.306, 12.721], [3.304, 8.524, 12.286], [8.334, 8.265, 10.159], [3.919, 5.592, 20.285], [9.32, 8.074, 6.578], [2.61, 7.685, 8.663], [4.846, 8.746, 6.334], [6.202, 2.205, 7.594], [6.778, 5.261, 6.795], [6.93, 9.085, 10.068], [9.443, 6.507, 6.949], [9.284, 1.264, 10.596], [7.081, 1.204, 12.047], [1.699, 2.822, 7.785], [9.465, 6.393, 8.581], [7.808, 2.2, 5.543], [9.095, 5.718, 12.528], [4.714, 6.24, 11.438], [3.26, 8.761, 6.111], [9.18, 5.766, 10.927], [5.09, 1.649, 5.278], [9.194, 1.832, 6.319], [2.74, 1.676, 9.836], [2.004, 8.972, 11.497], [9.324, 9.931, 8.472], [6.807, 6.321, 9.927], [3.969, 6.852, 8.977], [2.619, 8.9, 7.588], [6.53, 4.688, 8.295], [0.655, 8.457, 12.213], [5.819, 2.133, 11.624], [3.077, 2.262, 8.421], [6.088, 8.315, 7.24], [6.265, 6.781, 6.75], [8.414, 6.649, 9.842], [2.075, 2.598, 12.256], [3.602, 1.123, 5.763], [4.427, 1.314, 11.725], [8.343, 5.433, 6.45], [1.749, 6.509, 7.951], [9.019, 7.263, 13.027], [9.81, 0.779, 16.393], [5.746, 3.326, 8.672], [8.716, 0.793, 9.141], [5.295, 7.018, 10.143], [5.972, 8.356, 8.873], [3.092, 10.142, 5.26], [4.138, 3.494, 8.521], [4.103, 2.363, 20.416], [0.06, 7.641, 22.595], [0.108, 9.392, 24.55], [6.356, 7.532, 18.91], [1.474, 9.39, 23.075], [7.644, 5.117, 12.912], [8.052, 7.171, 15.625], [6.723, 2.383, 23.094], [-0.035, 7.876, 20.472], [5.312, 0.638, 22.605], [8.544, 1.935, 15.341], [3.487, 7.948, 19.567], [9.315, 4.134, 24.186], [7.085, 3.63, 14.959], [8.167, 9.388, 24.615], [0.034, 3.933, 20.403], [1.021, 4.735, 18.771], [7.834, 4.133, 22.807], [9.192, 2.088, 20.75], [6.723, 5.884, 23.093], [2.91, 9.388, 24.609], [8.169, 5.888, 24.615], [1.474, 2.389, 23.072], [6.271, 9.274, 20.866], [5.156, 7.473, 20.494], [0.075, 6.374, 16.45], [1.093, 7.816, 18.826], [6.726, 9.385, 23.089], [1.333, 9.46, 20.914], [1.361, 1.313, 14.738], [5.353, 2.384, 24.566], [5.307, 4.133, 22.607], [1.473, 5.89, 23.075], [2.589, 7.64, 22.791], [6.593, 9.456, 17.152], [7.837, 7.635, 22.802], [9.313, 7.636, 24.185], [5.078, 3.976, 20.564], [6.414, 5.842, 20.916], [5.309, 7.629, 22.606], [8.168, 2.383, 24.619], [9.315, 0.637, 24.184], [5.354, 5.882, 24.566], [2.376, 9.571, 18.802], [0.057, 4.139, 22.594], [5.367, 0.769, 20.438], [7.066, 0.67, 19.217], [2.021, 4.199, 14.905], [0.11, 2.389, 24.551], [0.098, 0.724, 20.483], [6.586, 2.508, 20.971], [4.056, 4.137, 24.187], [5.352, 9.386, 24.556], [2.389, 6.212, 19.095], [0.998, 5.986, 20.913], [2.591, 0.638, 22.789], [9.264, 9.631, 20.234], [4.056, 7.636, 24.187], [8.604, 4.512, 20.152], [0.932, 0.461, 18.717], [7.95, 2.574, 19.265], [2.587, 4.142, 22.791], [0.109, 5.888, 24.552], [7.642, 9.172, 19.008], [0.062, 0.643, 22.593], [4.057, 0.636, 24.186], [4.05, -0.047, 19.284], [1.25, 2.409, 20.967], [7.84, 0.636, 22.799], [7.572, 5.812, 19.054], [2.91, 2.389, 24.602], [2.91, 5.891, 24.606], [9.538, 7.786, 16.096], [7.51, 2.426, 17.105], [4.647, 0.349, 15.659], [7.323, 0.427, 14.787], [4.57, 7.334, 13.135], [6.322, 3.962, 16.75], [5.726, 8.531, 14.391], [3.523, 5.292, 15.504], [10.307, 4.827, 13.053], [9.15, 8.785, 17.518], [9.959, 3.348, 15.402], [5.288, 5.411, 14.176], [0.828, 3.224, 13.684], [10.396, 4.285, 17.131], [8.953, 9.908, 12.506], [10.144, 8.849, 14.673], [2.203, 9.996, 16.8], [9.841, 2.913, 18.543], [6.029, 9.895, 15.521], [1.572, 2.513, 17.104], [1.147, 0.965, 16.454], [6.272, 3.944, 18.796], [3.122, 5.858, 17.335], [4.726, 3.446, 16.348], [8.786, 7.251, 19.623], [8.475, 4.929, 17.47], [3.194, 6.872, 14.462], [6.074, 5.664, 16.87]]}, "run_times": ["melt and quench of 2 cells with the learned potential PET-MAD, 64 runs (172 atoms): 2,144 to 6,633 s each on 4 vCPUs (AMD EPYC, Intel Xeon).", "r²SCAN relaxation, 127 runs (172 atoms): 118 to 975 s each on 16 vCPUs (AMD EPYC, Intel Xeon).", "HSE06 single point, 4 runs (172 atoms): 532 to 841 s each on 16 vCPUs (AMD EPYC)."]}